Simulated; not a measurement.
{"formula": "K3SiTe3", "space_group": "C2/m", "property": "orbital make-up of the electronic states", "method": {"name": "r²SCAN+rVV10, with Löwdin's projections of the states", "program": "our DFT code", "known_error": "In our tests on 61 crystals, our DFT code and VASP agreed within 0.05 eV on a centre and 1 point on a share nine times in ten, but another choice of orbitals often changes a share by 10 to 60% of itself, and typically moves a centre by 0.1 eV, or by 0.3 for an early metal's d and 0.7 for a metal's p."}, "notes": ["Our DFT code projects the states on free atoms' orbitals, made orthogonal by Löwdin's method, and our own script averages over energy, so counts and shares are approximate.", "A shell's centre is the mean energy of the middle 80% of its filled states, over all its element's atoms, and its marks are the means around their 10% and 90% points. Its count includes its share of the bonds, so a formally empty shell has one too.", "Energies are from the valence-band top, and states are counted down to −17 eV. A shell may have gaps between its marks, so its centre is a mean and needn't be a level. Weight in a distant band can pull a mark far out, and the centre too.", "The shares of the highest filled and the lowest empty state are means over any states that are degenerate with them. Those within 0.3 eV can differ, since a flatter band nearby can outweigh that state.", "These states are calculated without spin–orbit coupling, which would split Te 5p.", "The remaining notes are on the crystal's structure and ground state.", "The gap in r²SCAN+rVV10 is typically 20 to 30% too narrow, by our tests."], "caution": "Some of these results are doubtful; see the notes after them.", "values": {"filled_shells": {"K 3p": {"electrons_per_atom": 6.0, "centre_eV": -13.84, "lower_mark_eV": -14.0, "upper_mark_eV": -13.6}, "Si 3p": {"electrons_per_atom": 2.5, "centre_eV": null, "lower_mark_eV": null, "upper_mark_eV": -1.7}, "Te 5s": {"electrons_per_atom": 1.8, "centre_eV": -10.06, "lower_mark_eV": -11.3, "upper_mark_eV": -6.8}, "Te 5p": {"electrons_per_atom": 4.9, "centre_eV": -1.36, "lower_mark_eV": -3.6, "upper_mark_eV": -0.4}}, "shares_within_0.3_eV_of_the_valence_band_top_percent": {"Te 5p": 96, "Si 3p": 1, "the rest": 3}, "shares_within_0.3_eV_of_the_conduction_band_bottom_percent": {"Te 5p": 41, "Te 5s": 6, "Si 3p": 4, "the rest": 49}, "shares_of_the_highest_filled_state_percent": {"Te 5p": 99, "the rest": 1}, "shares_of_the_lowest_empty_state_percent": {"Te 5p": 39, "Te 5s": 7, "Si 3p": 2, "the rest": 52}}, "structure": {"cell": {"a": 9.602, "b": 13.567, "c": 8.82, "beta": 116.99}, "sites": [["K", "4e", 0.25, 0.25, 0], ["K", "4h", 0, 0.1579, 0.5], ["K", "4i", 0.2923, 0, 0.3249], ["Si", "4i", 0.3921, 0, 0.8605], ["Te", "4i", 0.1361, 0, 0.8783], ["Te", "8j", 0.0977, 0.3483, 0.2983]], "relaxed_in": "r²SCAN+rVV10", "starting_structure": "a measured one from the Crystallography Open Database"}, "ground_state": {"method": "r²SCAN+rVV10", "program": "our DFT code", "energy_above_hull_meV_per_atom": 0, "magnetic_order": "none"}, "notes_on_the_results": {"notes": ["Part of Si 3p lies far down, among the s bands, which pull its lower mark down to −10.2 eV, and can pull its centre too, which comes out at −4.28 eV, so neither is given as a value.", "The highest energy at which K 3p holds most of the states is −13.62 eV, and the next band begins 1.95 eV above that.", "The rest of the states lies in shells that aren't named, such as most elements' outer s, or in no orbital, as between the atoms. At the conduction-band bottom it is so large that the named shells are a poor description. Most metals' empty p shells aren't projected on, so their neighbours' counts and shares take in part of that weight."]}, "run_times": {"this_property": ["Our DFT code, r²SCAN+rVV10 single point with density of states (14 atoms, 4×4×4 k-mesh, 448-point k-mesh for the density of states): 47 s on 16 vCPUs (AMD EPYC)."]}}